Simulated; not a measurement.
{"formula": "InBrCl4", "space_group": "C2/c", "property": "orbital make-up of the electronic states", "method": {"name": "r²SCAN+rVV10, with Löwdin's projections of the states", "program": "our DFT code", "known_error": "In our tests on 61 crystals, our DFT code and VASP agreed within 0.05 eV on a centre and 1 point on a share nine times in ten, but another choice of orbitals often changes a share by 10 to 60% of itself, and typically moves a centre by 0.1 eV, or by 0.3 for an early metal's d and 0.7 for a metal's p."}, "notes": ["Our DFT code projects the states on free atoms' orbitals, made orthogonal by Löwdin's method, and our own script averages over energy, so counts and shares are approximate.", "A shell's centre is the mean energy of the middle 80% of its filled states, over all its element's atoms, and its marks are the means around their 10% and 90% points. Its count includes its share of the bonds, so a formally empty shell has one too.", "Energies are from the valence-band top, and states are counted down to −17 eV. A shell may have gaps between its marks, so its centre is a mean and needn't be a level. Weight in a distant band can pull a mark far out, and the centre too.", "The shares of the highest filled and the lowest empty state are means over any states that are degenerate with them. Those within 0.3 eV can differ, since a flatter band nearby can outweigh that state.", "The rest of the states lies in shells that aren't named, such as most elements' outer s, or in no orbital, as between the atoms.", "These states are calculated without spin–orbit coupling, which would split Br 4p and In 5p.", "The remaining notes are on the crystal's structure and ground state.", "The gap of a halide in r²SCAN+rVV10 is typically 25 to 35% too narrow, by our tests."], "structure": {"cell": {"a": 7.192, "b": 16.992, "c": 6.362, "beta": 97.05}, "sites": [["In", "4e", 0, 0.0538, 0.25], ["Br", "4e", 0, 0.6583, 0.25], ["Cl", "8f", 0.1798, 0.1629, 0.0935], ["Cl", "8f", 0.2072, 0.048, 0.5988]], "relaxed_in": "r²SCAN+rVV10", "starting_structure": "a calculated one from the Alexandria database"}, "values": {"filled_shells": {"In 5s": {"electrons_per_atom": 0.8, "centre_eV": -6.55, "lower_mark_eV": -15.2, "upper_mark_eV": -4.3}, "In 5p": {"electrons_per_atom": 1.4, "centre_eV": null, "lower_mark_eV": null, "upper_mark_eV": -2.5}, "Br 4p": {"electrons_per_atom": 4.9, "centre_eV": -1.47, "lower_mark_eV": -4.9, "upper_mark_eV": -0.1}, "Cl 3p": {"electrons_per_atom": 5.3, "centre_eV": -2.17, "lower_mark_eV": -4.5, "upper_mark_eV": -0.9}}, "shares_within_0.3_eV_of_the_valence_band_top_percent": {"Br 4p": 62, "Cl 3p": 37, "the rest": 1}, "shares_within_0.3_eV_of_the_conduction_band_bottom_percent": {"Br 4p": 49, "Cl 3p": 41, "In 5s": 2, "In 5p": 2, "the rest": 6}, "shares_of_the_highest_filled_state_percent": {"Br 4p": 57, "Cl 3p": 42}, "shares_of_the_lowest_empty_state_percent": {"Br 4p": 46, "Cl 3p": 39, "In 5s": 7, "In 5p": 1, "the rest": 7}}, "ground_state": {"method": "r²SCAN+rVV10", "program": "our DFT code", "energy_above_hull_meV_per_atom": 52, "magnetic_order": "none"}, "notes_on_the_results": {"notes": ["Part of In 5p lies far down, among the s bands, which pull its lower mark down to −15.2 eV, and can pull its centre too, which comes out at −7.83 eV, so neither is given as a value."]}, "run_times": {"this_property": ["Our DFT code, r²SCAN+rVV10 single point with density of states (12 atoms, 4×4×4 k-mesh, 9×9×9 k-mesh for the density of states): 41 s on 16 vCPUs (Intel Xeon)."]}}